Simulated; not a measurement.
{"formula": "Ti2Ir5Si", "space_group": "Pbam", "property": "Mössbauer parameters", "of": {"nucleus": "193Ir"}, "method": {"name": "r²SCAN", "program": "dft", "known_error": "These runs use's own PAW data, which differ from the ground state's."}, "notes": ["Spin–orbit coupling is left out, which can move the gradients at and beside Ir. In our tests it moved some heavy elements' by next to nothing, and Bi's in Bi₂Se₃ by over half.", "Where the asymmetry is near 1, the signs and Vzz's axis say little."], "values": {"sites": {"Ir1": {"isomer_shift_mm_per_s": 0.35, "quadrupole_splitting_mm_per_s": 1.83, "Vzz_1e21_V_per_m2": 11.6, "asymmetry": 0.39, "Vzz_axis": "at 50° to its shortest bond (to Ti)"}, "Ir2": {"isomer_shift_mm_per_s": 0.1, "quadrupole_splitting_mm_per_s": 1.57, "Vzz_1e21_V_per_m2": 10.2, "asymmetry": 0.08, "Vzz_axis": "at 52° to its shortest bond (to Si)"}, "Ir3": {"isomer_shift_mm_per_s": 0.5, "quadrupole_splitting_mm_per_s": -1.65, "Vzz_1e21_V_per_m2": -9.33, "asymmetry": 0.97, "Vzz_axis": "towards a neighbouring Ir"}}, "mean_isomer_shift_mm_per_s": 0.31}, "structure": {"cell": {"a": 5.402, "b": 10.617, "c": 3.911}, "sites": [["Ti", "4g", 0.1817, 0.14, 0], ["Ir", "2b", 0, 0, 0.5], ["Ir", "4g", 0.185, 0.3939, 0], ["Ir", "4h", 0.0638, 0.746, 0.5], ["Si", "2d", 0, 0.5, 0.5]], "relaxed_in": "r²SCAN", "starting_structure": "a calculated one from the Alexandria database"}, "ground_state": {"method": "r²SCAN", "program": "dft", "energy_above_hull_meV_per_atom": 0, "magnetic_order": "none"}, "notes_on_the_results": {"notes": ["The parameters are for atoms at rest. Velocities are for the γ ray of 73 keV. The splitting has the sign of eQVzz, for the ground level's tabulated quadrupole moment Q of +751 mb (Stone, IAEA, INDC(NDS)-0833, 2021). A site's number counts its element's sites in the structure's order.", "By Löwdin's projections in the DFT code, Ir1's d orbitals hold 8.03 electrons, and dxy + dx²−y² − (dxz + dyz)/2 − dz² is −0.15, with z along the axis of Vzz; Ir2's d orbitals hold 8.03 electrons, and dxy + dx²−y² − (dxz + dyz)/2 − dz² is 0.00, with z along the axis of Vzz; Ir3's d orbitals hold 7.99 electrons, and dxy + dx²−y² − (dxz + dyz)/2 − dz² is 0.00, with z along the axis of Vzz. These counts move charge from anions to cations, so they compare only between sites with like neighbours, and to about 0.03 electron. A positive imbalance makes Vzz more positive, but uneven p orbitals, which aren't counted, often outweigh it.", "The isomer shift is against Ir metal, from the density at the nucleus by a straight line that is fitted to the measured shifts of 7 sites. So few sites make the known error itself unsure, and five of them are complex ions, which we calculated in salts of our own choice."]}, "run_times": {"this_property": ["r²SCAN single point with electric field gradients (16 atoms, 840 k-points): 2.6 min on 4 vCPUs (Intel Xeon).", "r²SCAN single point with electric field gradients on a coarser k-mesh as a check (16 atoms, 420 k-points): 49 s on 4 vCPUs (Intel Xeon).", "r²SCAN single point (16 atoms, 420 k-points): 19 s on 16 vCPUs (AMD EPYC).", "Together these used 19 vCPU-minutes."]}}